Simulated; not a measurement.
{"title": "First ligand exchange, on hydroxylated rutile SnO₂(110), with 4.7 terminal OH and 4.7 bridging OH per nm²: Sn(hmds)₂ binds at O–H and loses hmds as SiMe₃(NHSiMe₃)", "sort": "first ligand exchange", "process": "Steps of this sort occur in a precursor's half-cycle of atomic layer deposition. These molecules and this surface are one of many combinations that were calculated for comparison, and need not be a working process.", "equation": "O–H* + Sn(hmds)₂ → O–Sn(hmds)* + SiMe₃(NHSiMe₃)", "notation": "A star marks what is bound to the surface. hmds is bis(trimethylsilyl)amido, Me is methyl and NHSiMe₃ is trimethylsilylamido.", "surface": "hydroxylated rutile SnO₂(110), with 4.7 terminal OH and 4.7 bridging OH per nm²", "molecules": ["Sn(hmds)₂, bis(bis(trimethylsilyl)amido)tin", "SiMe₃(NHSiMe₃), hexamethyldisilazane (HMDS)"], "series": [{"series": "on several surfaces: Sn(hmds)₂ binds at X–H and loses hmds as SiMe₃(NHSiMe₃)", "what_changes": "the surface", "here": "hydroxylated rutile SnO₂(110), with 4.7 terminal OH and 4.7 bridging OH per nm²"}, {"series": "on hydroxylated rutile SnO₂(110), with 4.7 terminal OH and 4.7 bridging OH per nm²: SnL₂ binds at O–H and loses L as HL", "what_changes": "the ligand L", "here": "hmds"}], "method": {"slab": "The slab was cut from the bulk crystal, with 4 trilayers, of which the lowest 2 are held. Water was split on it, at places that were sought with the learned potential PET-MAD and ranked in r²SCAN+rVV10. Its back has the same ending, which is held too. The cell has r²SCAN+rVV10's own lattice constants. Binding on this face changes with the number of layers. On the bare slab, split water is bound about 0.1 eV (6%) more weakly than with five or six. For this record DFT relaxed all but the 90 held atoms of the slab's 180 (Sn₄₈H₂₄O₁₀₈), in a periodic cell of 11.71 by 11.71 Å at 70° (1.29 nm²) that is 35 Å high.", "dft": "Plane-wave PAW DFT in our DFT code, with a cutoff of 540 eV (around which the plane waves fade out), the Γ point alone, Gaussian smearing of 0.01 eV and a dipole correction. Each gas is one molecule in a box, at the same cutoff. Structures were converged on r²SCAN+rVV10's own forces, to 0.03 eV/Å unless a doubt says otherwise, by our optimiser, in which a learned potential only chooses the next point. Each energy is then a single point with a search for lower electronic states, magnetic ones included. The values in HSE06-D3(BJ), rev-vdW-DF2 and RPBE are such single points on r²SCAN+rVV10's structures, and not those methods' own minima or saddles. RPBE has no dispersion term, so can put a state that dispersion binds, as it does a large adsorbed molecule, far too high.", "search": "Paths were searched with the potential PET-MAD (PET-MAD-S 1.6, learned from r²SCAN without spin), with D3(BJ) added. From 28 choices of reacting atoms it relaxed 224 poses with the bonds half made, tried to climb from 32 of them to saddles, and drove the bonds from 20 other starts, and found 32 paths, repeats included. The choices were of these sorts: at an OH bonded to one Sn, with that group's own hydrogen; at an OH bonded to two Sn, with that group's own hydrogen; at an OH bonded to two Sn, with the proton of a neighbour, an OH bonded to one Sn; at an OH bonded to one Sn, with the proton of a neighbour, an OH bonded to one Sn; at an OH bonded to one Sn, with the proton of a neighbour, an OH bonded to two Sn; at an OH bonded to two Sn, with the proton of a neighbour, an OH bonded to two Sn; at an OH bonded to two Sn, with that group's own hydrogen, from a start that also touches an OH bonded to one Sn; at an OH bonded to one Sn, with that group's own hydrogen, from a start that also touches an OH bonded to two Sn; and 3 more. A second learned potential made 192 further searches for saddles and relaxed 200 poses of the adsorbed gas. 6 of the lowest paths were then tried in DFT. The record gives one that runs downhill from the gas if there is one, and otherwise the lowest, preferring those without side reactions. Each saddle has a negative curvature in DFT, and was followed down on both sides. A lower path, or another reaction altogether, may exist. Any barrier between the gas and the path's start wasn't searched for in DFT.", "zero_point_terms": "They are harmonic, from the vibrations of 11 atoms at and around the reacting bonds, with all the others held. Each is for r²SCAN+rVV10's own states, and needn't suit a method whose value is between others. None is given for a value whose free molecule isn't wholly among those atoms.", "warnings": "The optimiser's points go through the program's interface for dynamics, which can warn of a trajectory's energy whenever the search jumps to an unrelated structure. A real change of electronic state at a given structure shows against its single point, and is then listed as a doubt."}, "known_errors": ["This sort of step missed our check against measurements. Against 4 measured apparent activation energies, of silanes with silica's OH and of water with Al–CH₃, with zero-point terms added, r²SCAN+rVV10 was off by 0.27 eV on average (31% of their mean size), and too low in 2. On the same structures the error was 0.26 eV (30%) in HSE06-D3(BJ), 0.28 eV (33%) in rev-vdW-DF2, 0.48 eV (56%) in RPBE. Of 5 differences over 0.3 eV between those cases, r²SCAN+rVV10 had the right sign in 3, and was off by 0.45 eV (55%) on average. One reference was measured in supercritical CO₂, and one is our slope through two measured rates. No barrier of a metal precursor, or on a nitride, was checked. As a rough test of energies, one molecule's ligand exchanges in r²SCAN+rVV10 released this share of a whole cycle's measured heat, which includes the film's condensation: 72% for Al₂O₃.", "In 97 random steps of this kind, searched with one potential, a second search with twice the tries found a path more than 0.1 eV lower, or one with no barrier, in 16, where barriers averaged 0.9 eV. Three slower ones hadn't ended, and neither search can find a mechanism that wasn't among its routes.", "On our structures, mostly of non-metals, VASP's single points repeated 133 of r²SCAN+rVV10's barriers to 0.008 eV on average (1% of their mean size), and 159 reaction energies to 0.012 eV (1%). A finer k-mesh moved such values by under 0.01 eV on average (under 1%), and by 0.17 eV at most.", "Energies are electronic ones, extrapolated to no smearing, with no zero-point, thermal or entropy terms and no spin–orbit coupling. They hold for this slab and coverage, and the slab's size wasn't varied for this case."], "doubts": ["Some of these results are doubtful; see the notes after them."], "reacting_bonds": {"site_and_mechanism": "at an OH bonded to one Sn, with the proton of a neighbour, an OH bonded to one Sn", "bonds_to_form": ["H179–N213", "Sn181–O174"], "bonds_to_break": ["O172–H179"], "bonds_free_to_break_or_stay": ["Sn181–N213"]}, "outcome": "One saddle was found on the path. The path's largest rise is from the path's end to the products apart.", "values": [{"quantity": "barrier", "definition": "The energy of the saddle less that of the adsorbed complex. The path itself starts 0.25 eV above the latter, and no barrier between those two was calculated.", "eV": {"HSE06-D3(BJ)": 0.45, "rev-vdW-DF2": 0.26, "RPBE": 0.5}, "zero_point_term_to_add_eV": {"r²SCAN+rVV10": -0.1}}, {"quantity": "saddle's energy from the gas", "definition": "The energy of the saddle less that of the reactants apart. It's negative where the saddle lies below the gas's level.", "eV": {"r²SCAN+rVV10": -0.9, "HSE06-D3(BJ)": -0.89, "rev-vdW-DF2": -0.88, "RPBE": 2.01}, "agreement": "The slab's 3 methods with dispersion agree on the sign, and span 0.02 eV, or 2% of r²SCAN+rVV10's value. RPBE, without dispersion, has the opposite sign to r²SCAN+rVV10."}, {"quantity": "reverse barrier", "definition": "The energy of the saddle less that of the path's end.", "eV": {"r²SCAN+rVV10": 0.83, "HSE06-D3(BJ)": 1.09, "rev-vdW-DF2": 0.72, "RPBE": 1.04}, "agreement": "The slab's 3 methods with dispersion span 0.37 eV, or 45% of r²SCAN+rVV10's value.", "zero_point_term_to_add_eV": {"r²SCAN+rVV10": -0.13}}, {"quantity": "largest rise", "definition": "Each method's own largest rise from one state to a later one, between the reactants and the products, among the states that it calculated. In r²SCAN+rVV10 it's from the path's end to the products apart.", "eV": {"r²SCAN+rVV10": 0.86, "HSE06-D3(BJ)": 1.04, "rev-vdW-DF2": 0.83, "RPBE": 2.01}, "agreement": "The slab's 3 methods with dispersion span 0.21 eV, or 24% of r²SCAN+rVV10's value."}, {"quantity": "adsorption energy", "definition": "The energy of the adsorbed complex less that of the reactants apart. It's negative where the gas binds, before it reacts. Only places near the reacting sites were searched.", "eV": {"r²SCAN+rVV10": -1.26, "HSE06-D3(BJ)": -1.34, "rev-vdW-DF2": -1.13, "RPBE": 1.51}, "agreement": "The slab's 3 methods with dispersion agree on the sign, and span 0.21 eV, or 17% of r²SCAN+rVV10's value. RPBE, without dispersion, has the opposite sign to r²SCAN+rVV10."}, {"quantity": "reaction energy", "definition": "The energy of the products apart less that of the reactants apart. It's negative where the step releases energy. The surface after was relaxed from this path's end, and may not be in its lowest form.", "eV": {"r²SCAN+rVV10": -0.87, "HSE06-D3(BJ)": -0.94, "rev-vdW-DF2": -0.77, "RPBE": -0.01}, "agreement": "The slab's 3 methods with dispersion agree on the sign, and span 0.17 eV, or 20% of r²SCAN+rVV10's value."}, {"quantity": "reaction energy to the lowest product found", "definition": "The same equation's energy, to the lowest product of a separate search over sites and conformers, which a learned potential proposed and DFT relaxed. No path to that product was calculated. This case's series take this value. Its route or site, before it relaxed: at an OH bonded to two Sn, with that group's own hydrogen. In it O161 is bonded to Sn147, Sn150 and Sn181; Sn181 is bonded to N213, O161 and O174.", "eV": {"r²SCAN+rVV10": -1.69, "HSE06-D3(BJ)": -1.68, "rev-vdW-DF2": -1.47, "RPBE": -0.68}, "agreement": "The slab's 3 methods with dispersion agree on the sign, and span 0.22 eV, or 13% of r²SCAN+rVV10's value. RPBE, without dispersion, has the same sign as r²SCAN+rVV10."}, {"quantity": "reaction energy before anything leaves", "definition": "The energy of the path's end less that of the reactants apart.", "eV": {"r²SCAN+rVV10": -1.74, "HSE06-D3(BJ)": -1.98, "rev-vdW-DF2": -1.6, "RPBE": 0.97}, "agreement": "The slab's 3 methods with dispersion agree on the sign, and span 0.38 eV, or 22% of r²SCAN+rVV10's value. RPBE, without dispersion, has the opposite sign to r²SCAN+rVV10."}, {"quantity": "desorption energy of what leaves", "definition": "The energy of the products apart less that of the path's end. It includes the surface's relaxation afterwards, and no barrier to it was searched for.", "eV": {"r²SCAN+rVV10": 0.86, "HSE06-D3(BJ)": 1.04, "rev-vdW-DF2": 0.83, "RPBE": -0.98}, "agreement": "The slab's 3 methods with dispersion agree on the sign, and span 0.21 eV, or 24% of r²SCAN+rVV10's value. RPBE, without dispersion, has the opposite sign to r²SCAN+rVV10."}], "rate_constants": {"about": "log₁₀ of rates in s⁻¹ over one saddle at one site, by harmonic transition-state theory. Each takes its method's energies, and r²SCAN+rVV10's quantum vibrations of the atoms that the zero-point terms cover, with those under 50 cm⁻¹ raised to that. The spread is that of the methods with dispersion. It isn't the whole error, since tunnelling, other paths, anharmonic motion and the other atoms' entropy are left out. None is given where a barrier is too low for the theory, or from a molecule that the method binds by under 3kT. They haven't been checked against measurements, and aren't rates of growth or etching.", "tables": [{"of": "From the adsorbed complex over the saddle. The molecule can desorb instead, so this doesn't rank gases by how readily they react. Another stretch of the step rises by more than this barrier, so the whole step can be slower.", "rates": [{"celsius": 100, "log10_per_second": {"r²SCAN+rVV10": 8.9, "HSE06-D3(BJ)": 7.6, "rev-vdW-DF2": 10.2, "RPBE": null}, "spread_in_decades": 2.6}, {"celsius": 200, "log10_per_second": {"r²SCAN+rVV10": 9.7, "HSE06-D3(BJ)": 8.6, "rev-vdW-DF2": 10.7, "RPBE": null}, "spread_in_decades": 2.1}, {"celsius": 300, "log10_per_second": {"r²SCAN+rVV10": 10.1, "HSE06-D3(BJ)": 9.3, "rev-vdW-DF2": 11.0, "RPBE": null}, "spread_in_decades": 1.7}, {"celsius": 400, "log10_per_second": {"r²SCAN+rVV10": 10.5, "HSE06-D3(BJ)": 9.7, "rev-vdW-DF2": 11.2, "RPBE": null}, "spread_in_decades": 1.5}]}, {"of": "Backwards from the path's end over the saddle. The molecule can desorb instead, so this doesn't rank gases by how readily they react.", "rates": [{"celsius": 100, "log10_per_second": {"r²SCAN+rVV10": 3.0, "HSE06-D3(BJ)": -0.5, "rev-vdW-DF2": 4.4, "RPBE": null}, "spread_in_decades": 4.9}, {"celsius": 200, "log10_per_second": {"r²SCAN+rVV10": 5.1, "HSE06-D3(BJ)": 2.3, "rev-vdW-DF2": 6.2, "RPBE": null}, "spread_in_decades": 3.9}, {"celsius": 300, "log10_per_second": {"r²SCAN+rVV10": 6.4, "HSE06-D3(BJ)": 4.1, "rev-vdW-DF2": 7.3, "RPBE": null}, "spread_in_decades": 3.2}, {"celsius": 400, "log10_per_second": {"r²SCAN+rVV10": 7.3, "HSE06-D3(BJ)": 5.4, "rev-vdW-DF2": 8.1, "RPBE": null}, "spread_in_decades": 2.7}]}]}, "notes": ["HSE06-D3(BJ)'s values are less sure, since the program warned of the path's end (dispersion reference change)."], "states": {"about": "All of these are r²SCAN+rVV10's, unless a key names another method. An atom's number is its place in the cell, and a bonded neighbour is any atom within about 1.3 times the sum of the covalent radii, which at a saddle can be a mere contact. Energies count from the surface before the step, with any arriving gas far away. An imaginary wavenumber is from DFT's curvature along a direction that the optimiser's model gave, so its size is a lower limit. Stiff vibrations are the harmonic ones above 1300 cm⁻¹, of the atoms around the reacting bonds alone. Atoms' moments are Hirshfeld's. A slab's gap and edges are those of the whole thin slab at its k-points, surface states and underside included, so they aren't the material's own. Where a molecule has no bound empty level, its LUMO is a state of its box. The dipole is the whole cell's, and is positive where its positive end is on top.", "in_order": [{"state": "the surface before the step", "is": "a minimum", "lengths_Å": {"O172–H179": 0.97}, "stiff_vibrations_per_cm": [3731, 3736], "bonded_neighbours_Å": {"O172": "H179 0.97, Sn142 2.02", "O174": "H175 0.97, Sn144 2.02", "H179": "O172 0.97"}, "bader_charges_e": {"O172": -1.24, "O174": -1.24, "H179": 0.59}, "gap_eV": {"r²SCAN+rVV10": 2.29, "HSE06-D3(BJ)": 3.39}, "band_edges_from_the_vacuum_eV": {"r²SCAN+rVV10": {"highest_filled": -7.49, "lowest_empty": -5.2}, "HSE06-D3(BJ)": {"highest_filled": -8.39, "lowest_empty": -5.0}}, "dipole_e_Å": -0.01}, {"state": "the arriving gas", "is": "a molecule of SnSi₄C₁₂H₃₆N₂", "lengths_Å": {"Sn181–N213": 2.09}, "bonded_neighbours_Å": {"Sn181": "N213 2.09, N186 2.09", "N213": "Si214 1.74, Si210 1.74, Sn181 2.09"}, "bader_charges_e": {"Sn181": 1.18, "N213": -2.16}, "homo_lumo_gap_eV": {"r²SCAN+rVV10": 2.86, "HSE06-D3(BJ)": 3.58}}, {"state": "the adsorbed complex", "is": "a minimum off the path, the lowest that was found with the gas whole, which may lie at another site", "energy_eV": -1.26, "lengths_Å": {"Sn181–N213": 2.14, "Sn181–O174": 2.28, "Sn181–H175": 2.6}, "stiff_vibrations_per_cm": [3219, 3761], "bonded_neighbours_Å": {"O174": "H175 0.99, Sn144 2.12, Sn181 2.28", "H175": "O174 0.99", "Sn181": "N213 2.14, N186 2.18, O174 2.28", "N213": "Si214 1.74, Si210 1.75, Sn181 2.14"}, "bader_charges_e": {"O174": -1.28, "H175": 0.62, "Sn181": 1.42, "N213": -2.16, "sum over the atoms from the gas": 0.27}, "gap_eV": {"r²SCAN+rVV10": 0.14, "HSE06-D3(BJ)": 0.24}, "dipole_e_Å": 0.17}, {"state": "the path's start", "is": "a minimum", "energy_eV": -1.02, "lengths_Å": {"H179–N213": 2.41, "Sn181–O174": 2.04, "O172–H179": 0.97, "Sn181–N213": 2.12}, "other_bonds_since_the_reactants": "O172–H175 formed, and O174–H175 parted"}, {"state": "the saddle", "is": "a saddle", "energy_eV": -0.9, "lengths_Å": {"H179–N213": 1.53, "Sn181–O174": 2.08, "O172–H179": 1.1, "Sn181–N213": 2.29}, "angles_deg": {"O172–H179–N213": 158, "Sn181–N213–H179": 95, "N213–Sn181–O174": 94}, "imaginary_wavenumber_per_cm": 343, "stiff_vibrations_per_cm": [1437, 1905, 2744], "bonded_neighbours_Å": {"O172": "H175 1.02, H179 1.10, Sn142 2.16", "O174": "Sn144 2.04, Sn181 2.08", "H179": "O172 1.10", "Sn181": "O174 2.08, N186 2.16, N213 2.29", "N213": "Si214 1.77, Si210 1.77, Sn181 2.29"}, "bader_charges_e": {"O172": -1.27, "O174": -1.29, "H179": 0.6, "Sn181": 1.48, "N213": -2.1}, "moments_muB": {"cell": 0.0, "Sn181": 0.21}, "gap_eV": {"r²SCAN+rVV10": 0.13, "HSE06-D3(BJ)": 0.21}, "dipole_e_Å": 0.44, "other_bonds_since_the_reactants": "O172–H175 formed, and O174–H175 parted"}, {"state": "the path's end", "is": "a minimum", "energy_eV": -1.74, "lengths_Å": {"H179–N213": 1.03, "Sn181–O174": 2.08, "O172–H179": 2.0, "Sn181–N213": 2.93}, "stiff_vibrations_per_cm": [3284, 3393], "bonded_neighbours_Å": {"O172": "H175 0.98, Sn142 2.03", "O174": "Sn144 2.02, Sn181 2.08", "H179": "N213 1.03", "Sn181": "O174 2.08, N186 2.13", "N213": "H179 1.03, Si214 1.76, Si210 1.77"}, "bader_charges_e": {"O172": -1.25, "O174": -1.3, "H179": 0.41, "Sn181": 1.33, "N213": -1.98}, "gap_eV": {"r²SCAN+rVV10": 0.62, "HSE06-D3(BJ)": 1.11}, "dipole_e_Å": 0.25, "other_bonds_since_the_reactants": "O172–H175 formed, and O174–H175 parted"}, {"state": "the surface after the step", "is": "a minimum", "lengths_Å": {"Sn181–O174": 2.03}, "stiff_vibrations_per_cm": [3606], "bonded_neighbours_Å": {"O172": "H175 0.97, Sn142 2.02", "O174": "Sn144 2.01, Sn181 2.03", "Sn181": "O174 2.03, N186 2.11"}, "bader_charges_e": {"O172": -1.22, "O174": -1.3, "Sn181": 1.3}, "gap_eV": {"r²SCAN+rVV10": 1.0, "HSE06-D3(BJ)": 1.62}, "band_edges_from_the_vacuum_eV": {"r²SCAN+rVV10": {"highest_filled": -5.85, "lowest_empty": -4.85}, "HSE06-D3(BJ)": {"highest_filled": -6.31, "lowest_empty": -4.69}}, "dipole_e_Å": 0.23, "other_bonds_since_the_reactants": "O172–H175 formed, and O174–H175 parted"}, {"state": "the leaving gas", "is": "a molecule of Si₂C₆H₁₉N", "lengths_Å": {"H179–N213": 1.01}, "stiff_vibrations_per_cm": [3568], "bonded_neighbours_Å": {"H179": "N213 1.01", "N213": "H179 1.01, Si210 1.73, Si214 1.73"}, "bader_charges_e": {"H179": 0.38, "N213": -1.99}, "homo_lumo_gap_eV": {"r²SCAN+rVV10": 5.46, "HSE06-D3(BJ)": 5.78}}]}, "structures": {"about": "Positions in Å of the reacting groups and the atoms that hold them, with the vacuum along +z. The slab is periodic in its plane, so two bonded atoms may be printed a cell apart. The minima and saddles are r²SCAN+rVV10's.", "the path's start": "Sn142 3.30 6.45 18.44; Sn144 5.90 8.29 18.55; O172 3.30 7.04 20.55; O174 5.44 8.45 20.58; H175 4.17 7.64 20.63; H179 3.39 6.37 21.26; Sn181 6.49 7.49 22.05; C182 6.03 11.40 22.64; Si183 7.24 10.45 23.71; C184 8.72 11.60 23.91; C185 6.49 10.23 25.41; N186 7.73 8.93 22.97; Si187 9.33 8.30 23.39; C188 9.51 6.50 22.91; C189 10.71 9.24 22.54; C190 9.61 8.32 25.25; H191 5.70 10.82 21.78; H192 5.14 11.71 23.20; H193 6.49 12.31 22.26; H194 8.32 12.53 24.32; H195 9.50 11.25 24.58; H196 9.17 11.83 22.94; H197 5.49 9.80 25.35; H198 7.09 9.60 26.06; H199 6.39 11.21 25.88; H200 8.91 5.84 23.55; H201 10.56 6.22 23.06; H202 9.26 6.28 21.87; H203 10.52 9.33 21.46; H204 10.88 10.24 22.93; H205 11.64 8.67 22.65; H206 8.85 7.71 25.76; H207 9.59 9.32 25.70; H208 10.58 7.88 25.47; C209 3.59 4.00 22.43; Si210 4.95 4.88 23.37; C211 4.78 4.44 25.19; C212 6.60 4.16 22.84; N213 4.89 6.62 23.13; Si214 3.64 7.50 23.98; C215 3.42 9.20 23.24; C216 4.00 7.65 25.82; C217 1.97 6.65 23.84; H218 3.46 4.34 21.40; H219 2.61 4.07 22.92; H220 3.85 2.94 22.36; H221 3.77 4.58 25.58; H222 5.46 5.03 25.81; H223 5.04 3.38 25.33; H224 6.50 3.07 22.81; H225 6.92 4.48 21.85; H226 7.39 4.39 23.55; H227 2.78 9.81 23.88; H228 2.94 9.16 22.26; H229 4.35 9.74 23.11; H230 3.51 8.54 26.24; H231 3.62 6.79 26.36; H232 5.06 7.73 26.03; H233 1.63 6.47 22.82; H234 1.93 5.70 24.38; H235 1.23 7.31 24.32", "the saddle": "Sn142 3.30 6.45 18.49; Sn144 5.89 8.32 18.53; O172 3.33 7.07 20.56; O174 5.45 8.62 20.50; H175 4.05 7.79 20.49; H179 3.73 6.65 21.49; Sn181 6.43 7.48 21.94; C182 5.85 11.40 22.64; Si183 7.09 10.49 23.71; C184 8.54 11.67 23.89; C185 6.33 10.27 25.40; N186 7.59 8.97 22.98; Si187 9.18 8.36 23.42; C188 9.41 6.55 22.96; C189 10.56 9.29 22.56; C190 9.46 8.41 25.28; H191 5.53 10.81 21.79; H192 4.96 11.69 23.20; H193 6.29 12.32 22.24; H194 8.13 12.60 24.29; H195 9.33 11.34 24.56; H196 8.98 11.89 22.92; H197 5.32 9.86 25.34; H198 6.91 9.62 26.06; H199 6.25 11.25 25.89; H200 8.78 5.88 23.55; H201 10.46 6.30 23.19; H202 9.25 6.33 21.91; H203 10.41 9.31 21.47; H204 10.68 10.32 22.90; H205 11.51 8.77 22.74; H206 8.73 7.78 25.79; H207 9.41 9.41 25.71; H208 10.45 8.01 25.50; C209 3.33 3.94 22.30; Si210 4.66 4.89 23.21; C211 4.51 4.53 25.04; C212 6.35 4.21 22.77; N213 4.49 6.61 22.81; Si214 3.34 7.52 23.80; C215 3.12 9.23 23.09; C216 3.83 7.67 25.60; C217 1.67 6.66 23.73; H218 3.09 4.35 21.32; H219 2.40 3.89 22.87; H220 3.68 2.91 22.14; H221 3.51 4.66 25.44; H222 5.19 5.15 25.64; H223 4.80 3.49 25.20; H224 6.30 3.12 22.84; H225 6.70 4.46 21.77; H226 7.10 4.55 23.48; H227 2.63 9.88 23.82; H228 2.49 9.24 22.19; H229 4.06 9.70 22.82; H230 3.40 8.58 26.03; H231 3.47 6.82 26.19; H232 4.91 7.72 25.74; H233 1.33 6.49 22.70; H234 1.66 5.70 24.25; H235 0.93 7.30 24.23", "the path's end": "Sn142 3.28 6.48 18.51; Sn144 5.88 8.33 18.53; O172 3.11 7.05 20.46; O174 5.50 8.65 20.48; H175 3.90 7.64 20.57; H179 3.77 6.48 22.26; Sn181 6.47 7.45 21.87; C182 5.64 11.18 22.70; Si183 7.00 10.34 23.67; C184 8.34 11.63 23.95; C185 6.26 9.87 25.33; N186 7.64 8.95 22.84; Si187 9.20 8.32 23.33; C188 9.38 6.52 22.83; C189 10.59 9.28 22.53; C190 9.43 8.32 25.19; H191 4.91 10.47 22.32; H192 5.11 11.88 23.35; H193 6.02 11.75 21.85; H194 7.88 12.52 24.37; H195 9.14 11.30 24.62; H196 8.80 11.91 23.00; H197 5.46 9.14 25.19; H198 6.99 9.44 26.01; H199 5.83 10.75 25.82; H200 8.71 5.86 23.38; H201 10.40 6.21 23.05; H202 9.22 6.33 21.76; H203 10.44 9.37 21.45; H204 10.69 10.29 22.94; H205 11.55 8.77 22.68; H206 8.67 7.70 25.68; H207 9.39 9.31 25.65; H208 10.41 7.89 25.44; C209 3.15 3.77 22.44; Si210 4.37 4.69 23.52; C211 4.14 4.31 25.33; C212 6.11 4.15 23.10; N213 4.09 6.42 23.23; Si214 2.88 7.31 24.14; C215 2.75 9.04 23.46; C216 3.30 7.43 25.96; C217 1.22 6.46 23.93; H218 3.05 4.25 21.47; H219 2.15 3.74 22.88; H220 3.47 2.74 22.27; H221 3.10 4.38 25.67; H222 4.75 4.96 25.96; H223 4.48 3.28 25.52; H224 6.17 3.07 23.27; H225 6.39 4.34 22.06; H226 6.84 4.63 23.75; H227 1.87 9.54 23.87; H228 2.65 9.07 22.37; H229 3.61 9.65 23.74; H230 2.87 8.34 26.37; H231 2.91 6.59 26.54; H232 4.38 7.47 26.14; H233 1.01 6.33 22.86; H234 1.20 5.47 24.39; H235 0.42 7.05 24.37"}, "notes_on_the_results": {"doubts": ["By the path's start, O174–H175 parted too. The equation doesn't show that, and the energies include it.", "In the saddle the molecule comes within 2.1 Å of its periodic image, so the values are those of a crowded layer.", "This path's product lies 0.8 eV above the lowest that was found in r²SCAN+rVV10, so the rise to it is this path's alone, and the step's may be far lower."]}, "run_times": ["search for the step's paths with the learned potential PET-MAD and D3(BJ) (235 atoms): 16,874 s on 16 vCPUs (AMD EPYC).", "first guesses at the step's saddles with the learned potential PET-MAD and D3(BJ) (235 atoms): 784 s on 16 vCPUs (Intel Xeon).", "searches for saddles and their ends with a learned potential, and not DFT, 3 runs (235 atoms): 40 to 226 s each on one shared H100.", "turning groups about their bonds, with no energies: 6 s on 4 vCPUs (AMD EPYC).", "relaxations with a learned potential, and not DFT, 2 runs (207 to 235 atoms): 26 to 84 s each on one shared H100.", "checks of the proposed structures with the learned potential PET-MAD and D3(BJ), 2 runs (235 atoms): 169 to 678 s each on 8 vCPUs (AMD EPYC, Intel Xeon).", "r²SCAN+rVV10 relaxation in our DFT code, with the learned potential PET-MAD choosing the steps, 10 runs (180 to 235 atoms): 66 to 187 s each on 16 vCPUs (AMD EPYC, Intel Xeon).", "r²SCAN+rVV10 single point in our DFT code, with a search for lower electronic states, 16 runs (180 to 235 atoms): 106 to 716 s each on 16 vCPUs (AMD EPYC, AMD EPYC 9755, Intel Xeon, Intel Xeon 6975P-C).", "r²SCAN+rVV10 relaxation of a molecule in our DFT code, with the learned potential PET-MAD choosing the steps (55 atoms): 122 s on 16 vCPUs (Intel Xeon).", "r²SCAN+rVV10 single point of a molecule in our DFT code, with a search for lower electronic states (55 atoms): 56 s on 16 vCPUs (AMD EPYC).", "r²SCAN+rVV10 search for saddles and their ends in our DFT code, with the learned potential PET-MAD choosing the steps, 2 runs (235 atoms): 3,788 to 4,873 s each on 16 vCPUs (AMD EPYC).", "search for the lowest product with the learned potential PET-MAD and D3(BJ) (235 atoms): 1,343 s on 16 vCPUs (AMD EPYC).", "r²SCAN+rVV10 relaxation of a molecule in our DFT code, with the learned potential PET-MAD choosing the steps, 2 runs (28 atoms): 70 to 77 s each on 8 vCPUs (Intel Xeon).", "r²SCAN+rVV10 single point of a molecule in our DFT code, with a search for lower electronic states, 2 runs (28 atoms): 72 to 80 s each on 8 vCPUs (Intel Xeon).", "rev-vdW-DF2 single point in our DFT code, with a search for lower electronic states, 2 runs (180 to 207 atoms): 83 to 101 s each on 16 vCPUs (AMD EPYC).", "RPBE single point in our DFT code, with a search for lower electronic states, 2 runs (180 to 207 atoms): 70 to 91 s each on 16 vCPUs (AMD EPYC).", "HSE06-D3(BJ) single point in our DFT code, with a search for lower electronic states (207 atoms): 28 s on one H100.", "rev-vdW-DF2 single point of a molecule in our DFT code, with a search for lower electronic states (55 atoms): 70 s on 16 vCPUs (Intel Xeon 6975P-C).", "RPBE single point of a molecule in our DFT code, with a search for lower electronic states (55 atoms): 58 s on 16 vCPUs (Intel Xeon).", "HSE06-D3(BJ) single point of a molecule in our DFT code, with a search for lower electronic states, 2 runs (28 to 55 atoms): 11 to 14 s each on one H100.", "rev-vdW-DF2 single point of a molecule in our DFT code, with a search for lower electronic states (28 atoms): 53 s on 8 vCPUs (Intel Xeon).", "RPBE single point of a molecule in our DFT code, with a search for lower electronic states (28 atoms): 32 s on 8 vCPUs (Intel Xeon).", "HSE06-D3(BJ) single point in our DFT code, with a search for lower electronic states (180 atoms): 17 s on one H200.", "rev-vdW-DF2 single points on 4 structures in our DFT code, with a search for lower electronic states (235 atoms): 796 s on 16 vCPUs (Intel Xeon).", "RPBE single points on 4 structures in our DFT code, with a search for lower electronic states (235 atoms): 677 s on 16 vCPUs (Intel Xeon 6975P-C).", "HSE06-D3(BJ) single points on 4 structures in our DFT code, with a search for lower electronic states (235 atoms): 118 s on one H100.", "r²SCAN+rVV10 force constants by finite differences in our DFT code, 6 runs (55 to 235 atoms): 732 to 2,658 s each on 16 vCPUs (Intel Xeon, Intel Xeon 6975P-C).", "r²SCAN+rVV10 force constants by finite differences in our DFT code (28 atoms): 353 s on 8 vCPUs (Intel Xeon)."]}